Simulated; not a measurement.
{"formula": "Mg5Pd", "space_group": "P4/mmm", "property": "plasma frequency and Fermi velocity", "method": {"name": "r²SCAN", "program": "The DFT code and BoltzTraP2 26.3.1", "known_error": "In our tests on 28 metals, its plasma frequencies missed the measured ones by 13% in the median and were mostly too high, most of all in the magnets Fe and FeSn, at 1.7 and 2.6 times the measured."}, "notes": ["BoltzTraP2 interpolated the bands from 164 irreducible k-points. The sums over the Fermi surface are at 300 K, without spin–orbit coupling. The plasma frequency is Drude's, unscreened. All electrons are taken to have one mean free path λ, which isn't calculated. Correlations that make electrons heavier are left out."], "caution": "The crystal's structure or ground state is in some doubt; see the notes after the results.", "structure": {"cell": {"a": 3.251, "c": 11.434}, "sites": [["Mg", "1a", 0, 0, 0], ["Mg", "2g", 0, 0, 0.3707], ["Mg", "2h", 0.5, 0.5, 0.185], ["Pd", "1d", 0.5, 0.5, 0.5]], "relaxed_in": "r²SCAN", "starting_structure": "a calculated one from the Alexandria database"}, "values": {"plasma_frequency_eV": 6.44, "rms_fermi_velocity_1e5_m_per_s": 10.5, "resistivity_times_mean_free_path_1e-16_ohm_m2": 13.4, "lowest_plasma_frequency_eV": 6.19, "highest_plasma_frequency_eV": 6.92, "resistivity_times_mean_free_path_along_best_axis_1e-16_ohm_m2": 13.3, "resistivity_times_mean_free_path_along_worst_axis_1e-16_ohm_m2": 13.5}, "ground_state": {"method": "r²SCAN", "program": "dft", "energy_above_hull_meV_per_atom": 39, "magnetic_order": "none"}, "notes_on_the_results": {"notes": ["The plasma frequency is 6.19 eV in the ab plane and 6.92 along c, with a root mean square of 6.44. On their own k-mesh, these sums have 0.29 states per eV and atom at the Fermi level.", "The resistivity times λ is 13.5 × 10⁻¹⁶ Ω m² in the ab plane and 13.3 along c, with a harmonic mean of 13.4.", "The remaining notes are on the crystal's structure and ground state.", "Learned potentials relaxed some other structures of this formula and put them higher, and DFT didn't calculate them, so one may still be lower."]}, "run_times": {"this_property": ["r²SCAN single point with band energies, 2 runs (6 atoms, 392 k-points): 8 s (bands at 72 k-points) and 11 s (bands at 164 k-points) on 4 vCPUs (AMD EPYC).", "r²SCAN single point with band energies (6 atoms, 392 k-points, bands at 320 k-points): 8 s on 16 vCPUs (AMD EPYC).", "BoltzTraP2, band interpolation and Boltzmann transport, 2 runs (6 atoms): 12 s (6 bands, 72 irreducible k-points) and 24 s (8 bands, 164 irreducible k-points) on 4 vCPUs (AMD EPYC).", "Together these used 5.8 vCPU-minutes."]}}